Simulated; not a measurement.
{"formula": "Mg6CuAg5", "space_group": "Cmmm", "property": "optical response and colour of a metal", "method": {"name": "r²SCAN", "program": "dft", "known_error": "In our tests on 21 metals, its reflectance near 633 nm missed the measured one by 4 percentage points in the median, but by 19 to 28 in copper, TiN and AuAl₂, and in an earlier test by 38 in VN."}, "notes": ["The spectrum is that of independent particles, without local fields or spin–orbit coupling. The free electrons' damping isn't calculated, but taken as 0.1 eV. The transitions between bands are smeared by 0.1 eV, and their lifetimes, which would smooth peaks and dips, are left out.", "A reflectance is a flat surface's at normal incidence, and the colour is that of its mirror reflection in daylight. They and ε are means over polarisations. The film is free-standing and has that mean ε, and the sunlight is AM1.5G. The sphere is far smaller than the wavelength, and a value for a range is a mean over photon energy. The dip is the lowest clear local minimum from 390 to 750 nm, and its place is only rough.", "r²SCAN puts the filled d bands of Ag too high, so any transitions from them begin too low, in a true metal by some tenths of an eV.", "The lowest plasmon is taken as the first energy at which ε₁ rises through zero with an ε₂ under 2, or under 5 if that zero is sharp. The strongest peak of energy loss can lie far higher. Over 8 eV ε₁ often grazes zero, so the plasmon can be many eV wide, and another zero could have counted. Its energy hasn't been tested against measurement."], "values": {"unscreened_plasma_energy_of_free_electrons_eV": 8.08, "least_unscreened_plasma_energy_over_polarisations_eV": 7.83, "polarisation_of_plasmon_and_onset": "none, as they are those of the mean ε", "lowest_plasmon_eV": 8.46, "interband_onset_eV": null, "reflectance_percent": {"450 nm": 83, "550 nm": 79, "633 nm": 66, "650 nm": 66}, "permittivity_at_633_nm": {"ε1": -11, "ε2": 20}, "dip_in_reflectance": {"wavelength_nm": 650, "reflectance_percent": 66}, "interband_ε2": {"0.5 eV": 22, "0.75 eV": 22, "1 eV": 9.5, "1.25 eV": 8.3, "1.5 eV": 10, "2 eV": 20, "3 eV": 3.8, "5 eV": 2.4}, "plasmonic_quality_−ε1/ε2_at_633_nm": 0.55, "colour_CIELAB": {"L*": 90, "a*": -6, "b*": -5, "C*": 7}, "sunlight_absorbed_by_an_opaque_piece_percent": 18, "daylight_through_a_10_nm_film_percent": 20, "width_of_hyperbolic_range_eV": 0.0, "absorption_of_a_small_sphere_in_water_um2_per_um3": {"400 to 700 nm": 11, "700 to 1350 nm": 3.0}, "mean_interband_ε2_from_800_to_2500_nm": 13}, "structure": {"cell": {"a": 4.637, "b": 13.913, "c": 6.537}, "sites": [["Mg", "4k", 0, 0, 0.242], ["Mg", "8n", 0, 0.3374, 0.2458], ["Cu", "2b", 0.5, 0, 0], ["Ag", "2c", 0.5, 0, 0.5], ["Ag", "4i", 0, 0.1686, 0], ["Ag", "4j", 0, 0.1686, 0.5]], "relaxed_in": "r²SCAN", "starting_structure": "a calculated one from the Alexandria database"}, "ground_state": {"method": "r²SCAN", "program": "dft", "energy_above_hull_meV_per_atom": 15, "magnetic_order": "none"}, "notes_on_the_results": {"notes": ["The free electrons' plasma energy is 8.08 eV (8.2 along a, 7.8 along b and 8.2 along c). With the transitions between bands, the lowest plasmon lies at 8.46 eV, where the mean ε₁ rises through zero and ε₂, with the free electrons' part, is 1.2.", "Up to 8 eV, the mean ε₂ of the transitions between bands has local peaks of 22 at 2.1 eV and 3.8 at 4.2 eV. It is already over 1 at 0.3 eV, the lowest energy that is looked at, so no onset is given. A clear window, in which it stays under 1 just above the plasmon, is looked for only where the plasmon lies under 5 eV.", "Between 0.5 and 5 eV, a small sphere of it in water absorbs with its most prominent peak at 4.90 eV, where its cross-section for each volume is 194 μm² per μm³ and ε is −2.8 + 2.5i. The sphere's plasmon needs ε₁ near −3.5 and a small ε₂.", "The remaining notes are on the crystal's structure and ground state.", "The crystal's relaxation began in space group P2/m with 12 atoms in the primitive cell, and ended within 0.03 Å of the higher symmetry of space group Cmmm."]}, "run_times": {"this_property": ["r²SCAN single point with independent-particle optics (12 atoms, 300 k-points, 75-point k-mesh for the optics, 153 bands, k·p interpolation between the k-points): 57 s on 16 vCPUs (AMD EPYC)."]}}